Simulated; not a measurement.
{"formula": "MnSe2", "space_group": "Pa-3", "property": "relaxed structure and ground state", "method": {"name": "r²SCAN", "program": "ABINIT 10.8.3", "in_general": "The crystal is relaxed with density functional theory in ABINIT, a plane-wave PAW code, using r²SCAN, a meta-GGA functional, with spin. DFT starts from a learned potential's guess (PET-MAD or PET-OMat) where that lies near the starting structure, and from the starting structure too where the guess goes far. A few collinear magnetic orders are tried wherever a moment survives, and the relaxation keeps the starting symmetry unless such an order lowers it. All this is at 0 K, for perfectly ordered crystals, without zero-point energy, spin–orbit coupling, a Hubbard U or long-range dispersion forces. ABINIT's PAW files are the JTH set, which was made with PBE."}, "values": {"volume_Å3_per_atom": 21.91, "density_g_per_cm3": 5.38, "formation_energy_eV_per_atom": -0.63, "band_gap_eV": 0.76, "least_direct_gap_eV": 1.0, "magnetic_order": "antiferromagnetic", "net_spin_moment_μB_per_formula_unit": 0.0, "largest_atomic_spin_moment_μB": 4.34}, "structure": {"cell": {"a": 6.406}, "sites": [["Mn", "4a", 0, 0, 0], ["Se", "8c", 0.3924, 0.3924, 0.3924]], "relaxed_in": "r²SCAN", "starting_structure": "a measured one from the Crystallography Open Database", "before_relaxation": {"space_group": "Pa-3", "cell": {"a": 6.417}, "sites": [["Mn", "4a", 0, 0, 0], ["Se", "8c", 0.393, 0.393, 0.393]]}}, "measured": ["Measured at an unlisted temperature: a = 6.417 Å (Elliott, Journal of the American Chemical Society, 1937; COD 1010097). Cells that old were often given in kX units, and so may be 0.2% too short. The relaxed volume is 0.5% smaller. In the measured cell, the relaxed fractional coordinates put every atom within 0.01 Å of its measured place."], "notes_on_the_results": {"notes": ["Relaxed MnSe₂: space group Pa-3, 12 atoms in the primitive cell, 21.91 Å³ per atom, 5.38 g/cm³", "Neighbours: Mn has 6 Se at 2.70 Å [MnSe₆ octahedron, angles 86 to 94°]. Se has 1 Se at 2.39 Å and 3 Mn at 2.70 Å.", "DFT ends in this structure both from the starting structure and from a learned potential's guess.", "Formation energy: −0.630 eV per atom, from antiferromagnetic δ-Mn (space group Im-3m, lower in r²SCAN than its usual form) and trigonal Se (space group P3_121).", "Magnetism: antiferromagnetic, with no net moment. Spins are opposed in 2/3 of the Mn–Mn pairs at 4.53 Å and in 1/3 at 6.41 Å. The moments within atomic spheres, whose radii are about 0.4 of each atom's shortest bond and so grow with it, are Mn ±4.34 μB.", "This is the lowest state found from 14 collinear starts (four more did not converge). On one structure close to the final one, rougher runs with fewer k-points give the states these energies in meV per Mn, by the share of Mn–Mn pairs that are opposed: 2/3 at 4.53 Å and none at 6.41 Å, −107; half at 4.53 Å and all at 6.41 Å, −87; 1/3 at 4.53 Å and 1/3 at 6.41 Å, −64; parallel, 0. The order that ends lowest has 2/3 at 4.53 Å and 1/3 at 6.41 Å opposed. With each relaxed and with the full k-points, this state lies 103 meV per Mn below parallel spins. The order that is lowest in the list ends 2.8 meV per Mn above this one. In the list, the state at 0 is a metal.", "This order shifts atoms by up to 0.01 Å, which is averaged out in the structure above. Before that averaging, Mn has 6 Se (2 at 2.68, 3 at 2.70 and 1 at 2.71 Å).", "Band gap (r²SCAN): 0.76 eV, indirect. The least direct gap is 1.00 eV. That is in the zone of the magnetic cell, which is twice as large as the crystal's primitive cell and folds its bands."]}, "run_times": {"this_calculation": ["ABINIT, r²SCAN single point, 41 runs: from 91 s (12 atoms, 108 k-points, light settings) to 7.8 h (24 atoms, 4×4×4 k-mesh, spin-polarised, light settings) on 16 vCPUs, summing to 44 h.", "The learned potential PET-OMat, finite-difference Hessian to precondition DFT's relaxation, 11 runs: from 8 s (12 atoms) to 16 s (24 atoms) on 4 vCPUs, summing to 2.2 min.", "ABINIT, r²SCAN relaxation, 10 runs: from 4.7 min (12 atoms, 5×5×5 k-mesh, 4 steps) to 4.1 h (24 atoms, 48 k-points, spin-polarised, 11 steps) on 16 vCPUs, summing to 9.3 h.", "ABINIT, r²SCAN single point, with its SCF unconverged, 2 runs (12 atoms, 108 k-points, spin-polarised, light settings): 2.9 to 3.6 h each on 16 vCPUs.", "ABINIT, check of an input that wasn't run, unfinished: 1 s on 16 vCPUs (Intel Xeon).", "ABINIT, r²SCAN single point, unfinished, 3 runs (24 atoms, spin-polarised, light settings): from 8.0 h (4×4×4 k-mesh) to 8.0 h (64 k-points) on 16 vCPUs (AMD EPYC), summing to 24 h.", "ABINIT, r²SCAN relaxation, unfinished, 2 runs (24 atoms, 48 k-points, spin-polarised): 8.0 h each on 16 vCPUs (Intel Xeon).", "ABINIT, r²SCAN single point with band energies (24 atoms, 128 k-points, bands at 115 k-points, spin-polarised): 2.7 h on 16 vCPUs (AMD EPYC).", "Together these used 1642 vCPU-hours."]}}